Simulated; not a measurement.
{"series": "A molecule breaks one of a surface atom's bonds (the etchant: F₂; the proton's relay: none; the surface: Si(100)-(2×1), with one F on each dimer atom; the site: 1; the bond: to *Si (a back bond); the atom's end groups: F₂; the atom's bonds to the solid: 2; the earlier steps: 1 × F₂)", "what_changes": "the reacting element", "about": "These values are gathered from the members' own records, and the series may have further members that aren't given here. A pair of members is compared in the methods that have both. The methods disagree on it if two put it in opposite orders, each by more than any stated margin, and it's otherwise too close to tell if one is within that margin. Signs are counted likewise. A percentage is null where the mean size is within the margin. Agreement between methods doesn't show that they're right.", "quantities": [{"quantity": "the reaction energy, in eV", "methods_and_checks": ["Plane-wave PAW DFT on slabs in the DFT code, with no zero-point terms. A learned potential proposed the structures, r²SCAN+rVV10 converged them, and any other method is a single point on those. Where 17 saddles from the same search were set against experiments, mostly for small molecules on silicon and metals, r²SCAN+rVV10's energy from the gas was off by 0.38 eV on average (70% of their mean size), and too low in 16. Against seven measured activation energies of eliminations from silanes, halodisilanes and germanes in the gas, r²SCAN+rVV10 with zero-point terms was off by 0.18 eV on average (8%), and missed our mark on the changes between like reactions (0.28 eV off, or about 100% of their mean size). On those molecules ωB97M-V (7%) and CCSD(T) (5%) met our marks. The highest step of one atom's removal didn't predict the measured activation energies of eight whole etches of Si and SiO₂, and missed our mark. Three of those, all by halogens or their atoms, had a stage for which no path to a stable product was found, and the other five were off by 0.8 eV on average (about 80%). RPBE has no dispersion term, so can put a state that dispersion binds, as it does a large adsorbed molecule, far too high. The methods' agreement is therefore also counted without it."], "members": [{"member": "Ge", "note": "Its own record lists a doubt. A search for the etchant's first reaction there has a record of its own. It's to the lowest product found.", "r²SCAN+rVV10": -6.89, "HSE06-D3(BJ)": -6.56, "rev-vdW-DF2": -6.46, "RPBE": -5.81, "ωB97M-V": -6.95}, {"member": "Si", "note": "Its own record lists a doubt. A search for the etchant's first reaction there has a record of its own. It's to the lowest product found. The first search's product gives -7.54 eV in r²SCAN+rVV10.", "r²SCAN+rVV10": -7.9, "HSE06-D3(BJ)": -7.57, "rev-vdW-DF2": -7.42, "RPBE": -6.73, "ωB97M-V": -8.0}], "agreement": {"margin": 0.03, "all methods but RPBE": {"on_each_member's_sign": {"agree": 2, "disagree": 0}, "on_each_pair's_order": {"agree": 1, "disagree": 0}}, "all methods": {"on_each_member's_sign": {"agree": 2, "disagree": 0}, "on_each_pair's_order": {"agree": 1, "disagree": 0}}, "HSE06-D3(BJ) against r²SCAN+rVV10": {"on_each_member's_sign": {"agree": 2, "disagree": 0}, "on_each_pair's_order": {"agree": 1, "disagree": 0}, "mean_difference": 0.33, "mean_absolute_difference_as_percent_of_the_mean_size": 4.5, "mean_absolute_difference_in_changes_between_members_as_percent_of_their_mean_size": 0.0}, "rev-vdW-DF2 against r²SCAN+rVV10": {"on_each_member's_sign": {"agree": 2, "disagree": 0}, "on_each_pair's_order": {"agree": 1, "disagree": 0}, "mean_difference": 0.455, "mean_absolute_difference_as_percent_of_the_mean_size": 6.2, "mean_absolute_difference_in_changes_between_members_as_percent_of_their_mean_size": 5.0}, "ωB97M-V against r²SCAN+rVV10": {"on_each_member's_sign": {"agree": 2, "disagree": 0}, "on_each_pair's_order": {"agree": 1, "disagree": 0}, "mean_difference": -0.08, "mean_absolute_difference_as_percent_of_the_mean_size": 1.1, "mean_absolute_difference_in_changes_between_members_as_percent_of_their_mean_size": 4.0}, "RPBE against r²SCAN+rVV10": {"on_each_member's_sign": {"agree": 2, "disagree": 0}, "on_each_pair's_order": {"agree": 1, "disagree": 0}, "mean_difference": 1.12, "mean_absolute_difference_as_percent_of_the_mean_size": 15.2, "mean_absolute_difference_in_changes_between_members_as_percent_of_their_mean_size": 8.9}}}]}